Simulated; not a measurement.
{"formula": "Ba2Te3O8", "space_group": "C2/c", "property": "electronic permittivity and Born charges", "method": {"name": "HSE06 perturbation theory, with the ions held, on the structure from r²SCAN+rVV10", "program": "dft", "known_error": "In our tests of HSE06 on 19 crystals without moments, the electronic permittivity was typically 2% from the measured one, and at worst 35% too low."}, "notes": ["The indices and the reflectance, at normal incidence, hold well below the gap and above the vibrations, and the polarisability is by Clausius and Mossotti's relation. A single permittivity is a mean over directions, and the single index and the reflectance follow from the mean electronic permittivity. The principal indices are listed lowest first, and the birefringence is their spread.", "Tensors have x along a and y in the plane of a and b, and a Born tensor is that of the atom at its site's listed position, with a row for each direction of the field. An element's sites are numbered in the structure's order.", "The structure's stability wasn't tested in HSE06.", "The values leave out spin–orbit coupling.", "The remaining notes are on the crystal's structure and ground state.", "The gap in r²SCAN+rVV10 is typically 20 to 30% too narrow, by our tests."], "values": {"electronic_permittivity": 2.69, "refractive_index": 1.64, "principal_refractive_indices": [1.562, 1.614, 1.738], "birefringence": 0.175, "reflectance_below_the_gap": 0.059, "electronic_polarisability_Å3_per_formula_unit": 27.1, "electronic_permittivity_tensor": [[2.83, 0, -0.21], [0, 2.44, 0], [-0.21, 0, 2.8]], "born_charges_e": [{"site": "Ba", "mean": 2.65, "tensor": [[2.69, 0.48, -0.02], [0.21, 2.56, 0.15], [0.17, -0.17, 2.7]]}, {"site": "Te1", "mean": 3.18, "tensor": [[4.55, 0, -1.29], [0, 1.45, 0], [-1.35, 0, 3.54]]}, {"site": "Te2", "mean": 2.77, "tensor": [[2.82, 0.57, -0.71], [0.08, 2.43, 0.37], [-0.74, 0.08, 3.05]]}, {"site": "O1", "mean": -1.66, "tensor": [[-2.17, -0.26, 0.03], [-0.2, -0.83, -0.18], [-0.09, -0.74, -1.99]]}, {"site": "O2", "mean": -1.94, "tensor": [[-2.47, 0.68, 1.2], [-0.1, -1.38, -0.49], [0.78, -0.74, -1.98]]}, {"site": "O3", "mean": -1.66, "tensor": [[-1.24, -0.66, -0.29], [-0.82, -2.07, -0.65], [-0.4, -0.24, -1.67]]}, {"site": "O4", "mean": -1.74, "tensor": [[-1.91, -0.69, 0.43], [-0.6, -1.43, -0.02], [0.96, 0.37, -1.89]]}]}, "structure": {"cell": {"a": 14.74, "b": 6.309, "c": 13.724, "beta": 98.93}, "sites": [["Ba", "8f", 0.2248, 0.1301, 0.3528], ["Te", "4e", 0, 0.8442, 0.25], ["Te", "8f", 0.1183, 0.0955, 0.084], ["O", "8f", 0.0522, 0.0245, 0.3496], ["O", "8f", 0.1219, 0.1225, 0.6843], ["O", "8f", 0.1738, 0.3016, 0.1693], ["O", "8f", 0.2202, 0.021, 0.5394]], "relaxed_in": "r²SCAN+rVV10", "starting_structure": "a guess, made by putting other elements into another crystal's structure, and relaxing or resizing it with learned potentials"}, "ground_state": {"method": "r²SCAN+rVV10", "program": "dft", "energy_above_hull_meV_per_atom": 96, "magnetic_order": "none"}, "run_times": {"this_property": ["HSE06 single point (26 atoms, 9 k-points): 25 s on 16 vCPUs (Intel Xeon).", "HSE06 DFPT permittivity and Born charges with their ground state (26 atoms, 9 k-points, further k-points of its own for the field's response): 1.9 min on 32 vCPUs (Intel Xeon).", "Together these used 67 vCPU-minutes."]}}